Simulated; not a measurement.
{"formula": "KCa(CO3)F", "space_group": "P-6m2", "property": "lattice thermal conductivity", "of": {"temperature_K": 600}, "method": {"name": "the phonons' Boltzmann equation with three-phonon, four-phonon and isotope scattering, and wave-like tunnelling between branches, on forces from r²SCAN", "program": "The DFT code, phono3py 4.13 and FourPhonon 1.3, with our own scripts for the force constants", "known_error": "In our tests near 300 K, some in PBEsol, crystals that were too anharmonic for this method or had imaginary modes came out at 0.3 to 4 times the measured value."}, "notes": ["Wavevectors q are in the reciprocal axes of the conventional cell.", "The remaining notes are on the crystal's structure and ground state.", "The gap in r²SCAN is typically 20 to 30% too narrow, by our tests."], "caution": "Some of these results are doubtful; see the notes after them.", "structure": {"cell": {"a": 5.079, "c": 4.457}, "sites": [["K", "1a", 0, 0, 0], ["Ca", "1d", "1/3", "2/3", 0.5], ["C", "1f", "2/3", "1/3", 0.5], ["O", "3k", 0.8127, 0.1873, 0.5], ["F", "1c", "1/3", "2/3", 0]], "relaxed_in": "r²SCAN", "starting_structure": "a measured one from the Crystallography Open Database"}, "values": {"conductivity_W_per_m_K": null}, "ground_state": {"method": "r²SCAN", "program": "dft", "energy_above_hull_meV_per_atom": 0, "magnetic_order": "none"}, "notes_on_the_results": {"notes": ["The conductivity isn't settled, since the calculation gives its phonons a mean width of 31.1% of their frequencies, counting none as over 100%, which is too wide for the method, whose limit is 8%. That width may be the method's error, since the crystal has stiff bonds, with phonons up to 1553 cm⁻¹, and where such bonds swing, as in a molecular ion, this method can overstate four-phonon scattering. Without four-phonon scattering, whose calculated rates are unsure once they are so high, the mean width would be 4.6%. The fitted force constants give no imaginary phonon.", "The solution itself came to 0.99 W/(m K), as a mean over directions. That and the figures below may be far off, and count as no values. In our tests, crystals that were too anharmonic mostly came out at 0.4 to 0.9 times their measured conductivities, but CuI at 4 times. The force constants were fitted to the forces in 114 randomly displaced supercells, with Born charges found by perturbation theory with r²SCAN.", "By direction, the solution came to 0.91 W/(m K) in the plane of a and b, and 1.14 along c.", "The heat capacity is 2.54 MJ/(m³ K). In displacements as large as classical thermal motion's, the cubic forces are 19% of the harmonic ones. The strongest bonds set that figure, which says little of a loosely held atom. Over all the modes, most of which carry little heat, the phonons' widths are on average 31.1% of their frequencies, and would be 4.6% without four-phonon scattering. Four-phonon collisions make 49% of the scattering of those that carry the heat.", "Half of the heat is carried by phonons below 104 cm⁻¹, and nine tenths below 307, in a spectrum that reaches 1553 and whose widest gap runs from 1096 to 1462. Half is carried by free paths of over 1.1 nm, in modes that hold 2.1% of the heat capacity. Half is carried by phonons that are faster than 3.3 km/s, and half by those that live longer than 0.29 ps. These medians follow whichever modes still carry the heat, so more scattering can raise them.", "By frequency, in steps of 50 cm⁻¹ from zero, the shares of the heat are 28, 22, 6, 5, 14, 11, 6, 0 and 5%, with 2% above 450. By branch, counted from the lowest at each wavevector, the first 6 carry 18, 17, 16, 2, 1 and 1%, and the other 15 together 44%.", "These are the 8 modes with the largest shares of the heat on this mesh of 1,573 wavevectors, each with its number of equivalent wavevectors, its frequency, speed and lifetime, and their joint share: branch 3 at q = (1/11, 0, 0), ×6, 44 cm⁻¹, 6.0 km/s, 2.0 ps, 4.2%; branch 3 at q = (1/11, 0, 1/13), ×12, 53 cm⁻¹, 5.7 km/s, 1.3 ps, 3.9%; branch 1 at q = (1/11, 0, 0), ×6, 21 cm⁻¹, 2.9 km/s, 6.0 ps, 3.0%; branch 1 at q = (1/11, 0, 1/13), ×12, 30 cm⁻¹, 3.4 km/s, 2.5 ps, 2.7%; branch 2 at q = (1/11, 0, 0), ×6, 25 cm⁻¹, 3.6 km/s, 3.6 ps, 2.6%; branch 2 at q = (1/11, 0, 1/13), ×12, 36 cm⁻¹, 3.8 km/s, 1.9 ps, 2.5%; branch 2 at q = (0, 0, 1/13), ×2, 17 cm⁻¹, 2.9 km/s, 16 ps, 2.1%; branch 1 at q = (0, 0, 1/13), ×2, 17 cm⁻¹, 2.9 km/s, 16 ps, 2.1%. The modes nearest Γ also stand for the longer waves that the mesh misses, so their shares, and those of the lowest frequencies, depend on the mesh. The four-phonon rates are sampled at random, so the lifetime and share of a mode that is scattered mostly that way can be far off.", "It would be 121% higher without four-phonon scattering, the same with one isotope of each element, and the same by relaxation times, which treat every collision as resisting the flow. The rise without four-phonon scattering is more than those collisions' share suggests, partly since it rests on modes with little other scattering, which are sampled coarsely. Tunnelling between modes gives 47% of it, or 0.46 W/(m K), which is left out of the shares of the heat above. Our own correction for the longest sound waves, which phono3py's mesh samples poorly, gives 5% of the conductivity. In grains of 100 nm, whose walls scatter every phonon, it is 0.96 W/(m K), or 97% as much. That includes 0.46 W/(m K) of tunnelling, which was calculated again with the walls' scattering added to the modes' widths. Of the heat in those grains, tunnelling aside, half is carried below 124 cm⁻¹ and nine tenths below 308, and the lowest three branches carry 49%. With tunnelling, the conductivity within such a grain is 0.89 W/(m K) along a, 0.89 along b and 1.10 along c. Tunnelling isn't calculated again for the mean values without four-phonon scattering and with one isotope of each element, but is held at 0.46 W/(m K).", "By the fitted force constants, the lowest optical mode at Γ is 121 cm⁻¹, moving the atoms mostly perpendicular to c, with 55% of its kinetic energy on F and 44% on K; and the lowest mode of the waves that double the cell, at L, is 65 cm⁻¹, with 36% of its kinetic energy on F, 28% on O and 28% on K. A mode can be low because its atoms are heavy, so these shares needn't show which atom is held most loosely.", "At 600 K its phonons are strongly damped. Heat then also shifts their frequencies, which is left out, and can change the value by a third or more. The widths and the four-phonon share may be too high, and the conductivity too low, since the crystal has stiff bonds, with phonons up to 1553 cm⁻¹, and where such bonds swing, as in a molecular ion, this method can overstate four-phonon scattering.", "A separate calculation of its harmonic spectrum, by frozen waves, found no imaginary mode at its own wavevectors."]}, "run_times": {"this_property": ["Drawing of randomly displaced supercells: 1 s on 4 vCPUs (AMD EPYC).", "r²SCAN single point, 118 runs: from 5 s (21 atoms, 9 k-points) to 22 s (35 atoms, 12 k-points) on 4 vCPUs (AMD EPYC), summing to 23 min.", "r²SCAN DFPT permittivity and Born charges with their ground state (7 atoms, 5×5×5 k-mesh, further k-points of its own for the field's response): 13 s on 4 vCPUs (AMD EPYC).", "phono3py and FourPhonon, phonon Boltzmann transport with three-phonon scattering and randomly sampled four-phonon processes, after a fit of force constants to given forces (7 atoms, 1,573 three-phonon q-points): 2.2 min on 16 vCPUs (Intel Xeon).", "Together these used 2.1 vCPU-hours."]}}